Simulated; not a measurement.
{"formula": "Sr2Au4In2Al", "space_group": "I4/mmm", "property": "Mössbauer parameters", "of": {"nucleus": "197Au"}, "method": {"name": "r²SCAN", "program": "dft", "known_error": "Those of linear gold(I) were 11 to 38% too small, and those of square-planar gold(III) up to 1.9 mm/s off, most of all where the measured one is near zero."}, "notes": ["Spin–orbit coupling is left out, which can move the gradients at and beside Au and In. In our tests it moved some heavy elements' by next to nothing, and Bi's in Bi₂Se₃ by over half.", "The line was fitted to shifts from −1.47 to +2.45 mm/s, so one outside that range may be further off."], "values": {"sites": {"Au": {"isomer_shift_mm_per_s": null, "quadrupole_splitting_mm_per_s": -2.26, "Vzz_1e21_V_per_m2": -20.9, "asymmetry": 0.33, "Vzz_axis": "at right angles to c (towards a neighbouring Al)"}}}, "structure": {"cell": {"a": 6.984, "c": 8.888}, "sites": [["Sr", "4d", 0, 0.5, 0.25], ["Au", "8h", 0.2571, 0.2571, 0], ["In", "4e", 0, 0, 0.3211], ["Al", "2a", 0, 0, 0]], "relaxed_in": "r²SCAN", "starting_structure": "a calculated one from the Alexandria database"}, "ground_state": {"method": "r²SCAN", "program": "dft", "energy_above_hull_meV_per_atom": 124, "magnetic_order": "none"}, "notes_on_the_results": {"notes": ["The parameters are for atoms at rest. Velocities are for the γ ray of 77.3 keV. The splitting has the sign of eQVzz, for the ground level's tabulated quadrupole moment Q of +547 mb (Stone, IAEA, INDC(NDS)-0833, 2021).", "At Au the isomer shift comes out as +5.40 mm/s.", "By Löwdin's projections in the DFT code, Au's d orbitals hold 9.69 electrons, and dxy + dx²−y² − (dxz + dyz)/2 − dz² is +0.06, with z along the axis of Vzz. These counts move charge from anions to cations, so they compare only between sites with like neighbours, and to about 0.03 electron. A positive imbalance makes Vzz more positive, but uneven p orbitals, which aren't counted, often outweigh it.", "The isomer shift is against a source in Pt, from the density at the nucleus by a straight line that is fitted to the measured shifts of 12 sites. It misses those by nearly a fifth of their range, so the shift isn't given as a value."]}, "run_times": {"this_property": ["r²SCAN single point with electric field gradients (9 atoms, 2,000 k-points): 75 s on 4 vCPUs (Intel Xeon).", "r²SCAN single point with electric field gradients on a coarser k-mesh as a check (9 atoms, 10×10×10 k-mesh): 27 s on 4 vCPUs (Intel Xeon).", "r²SCAN single point (9 atoms, 432 k-points): 33 s on 4 vCPUs (Intel Xeon).", "Together these used 9.0 vCPU-minutes."]}}